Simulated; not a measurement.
{"formula": "Sr2IrZn3Sn4", "space_group": "P-4m2", "property": "plasma frequency and Fermi velocity", "method": {"name": "r²SCAN", "program": "The DFT code and BoltzTraP2 26.3.1", "known_error": "In our tests on 28 metals, its plasma frequencies missed the measured ones by 13% in the median and were mostly too high, most of all in the magnets Fe and FeSn, at 1.7 and 2.6 times the measured."}, "notes": ["BoltzTraP2 interpolated the bands from 3915 irreducible k-points. The sums over the Fermi surface are at 300 K, without spin–orbit coupling. The plasma frequency is Drude's, unscreened. All electrons are taken to have one mean free path λ, which isn't calculated. Correlations that make electrons heavier are left out."], "values": {"plasma_frequency_eV": 4.87, "rms_fermi_velocity_1e5_m_per_s": 7.4, "resistivity_times_mean_free_path_1e-16_ohm_m2": 16.6, "lowest_plasma_frequency_eV": 3.16, "highest_plasma_frequency_eV": 5.53, "resistivity_times_mean_free_path_along_best_axis_1e-16_ohm_m2": 13.3, "resistivity_times_mean_free_path_along_worst_axis_1e-16_ohm_m2": 32.9}, "structure": {"cell": {"a": 4.616, "c": 11.133}, "sites": [["Sr", "2g", 0, 0.5, 0.2374], ["Ir", "1a", 0, 0, 0], ["Zn", "1b", 0.5, 0.5, 0], ["Zn", "2g", 0, 0.5, 0.6395], ["Sn", "1c", 0.5, 0.5, 0.5], ["Sn", "1d", 0, 0, 0.5], ["Sn", "2g", 0, 0.5, 0.8773]], "relaxed_in": "r²SCAN", "starting_structure": "a calculated one from the Alexandria database"}, "ground_state": {"method": "r²SCAN", "program": "dft", "energy_above_hull_meV_per_atom": 110, "magnetic_order": "none"}, "notes_on_the_results": {"notes": ["The plasma frequency is 5.53 eV in the ab plane and 3.16 along c, with a root mean square of 4.87. On their own k-mesh, these sums have 0.39 states per eV and atom at the Fermi level.", "The resistivity times λ is 13.3 × 10⁻¹⁶ Ω m² in the ab plane and 32.9 along c, with a harmonic mean of 16.6."]}, "run_times": {"this_property": ["r²SCAN single point with band energies (10 atoms, 196 k-points, bands at 40 k-points): 43 s on 4 vCPUs (Intel Xeon).", "r²SCAN single point with band energies, 11 runs (10 atoms, 196 k-points): from 11 s (bands at 93 k-points) to 70 s (bands at 1,957 k-points) on 16 vCPUs, summing to 6.8 min.", "BoltzTraP2, band interpolation and Boltzmann transport, 5 runs (10 atoms, 4 bands): from 4 s (40 irreducible k-points) to 18 s (1,440 irreducible k-points) on 4 vCPUs (AMD EPYC), summing to 36 s.", "BoltzTraP2, band interpolation and Boltzmann transport (10 atoms, 4 bands, 3,915 irreducible k-points): 73 s on 32 vCPUs (AMD EPYC).", "Together these used 2.5 vCPU-hours."]}}